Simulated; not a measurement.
{"formula": "Rb2SmYTe4", "space_group": "P2/m", "property": "relaxed structure and formation energy", "method": {"name": "r²SCAN+rVV10", "program": "our DFT code"}, "notes": ["A learned potential took the relaxation's first steps, and DFT finished it. No distortion of lower symmetry was looked for, except any that an order of spins or orbitals brings, so the crystal may be unstable against one.", "The values with spin–orbit coupling rest on a further run, with no atom moved. All the others leave it out. In our tests on six compounds, our DFT code and VASP differed by 0.01 eV per atom on average in the coupling's effect on the formation energy.", "The hull is built from a list of measured and predicted phases of these elements, in the same method. Most of those were relaxed by a learned potential and then loosely by DFT, which in a few left the potential's cell as it was.", "A label such as Rb1 counts that element's sites, in the structure's order.", "The formation energy is relative to bcc Rb, rhombohedral Sm, hcp Y (ferromagnetic in r²SCAN+rVV10, unlike the real metal; the moments lower that metal by about 40 meV per Y atom) and trigonal Te.", "Our list of phases has no other structure of this formula, so none was compared.", "Sm is calculated as trivalent, with its 4f electrons held in the core, so their moment and levels are left out. Its PAW file is pslibrary's, regenerated with an added f projector that was set by agreement with VASP.", "Holding 4f in the core leaves false steps in formation energy from one lanthanide to the next. The energy above the hull mostly cancels these steps. A frozen 4f shell overstates the lanthanides' contraction. In our r²SCAN tests against measured cells, insulators' volumes were typically 2% too large with Pr or Nd and 1 to 2% too small with Dy to Tm, against 0.5% too large with Y, La or Lu. Sm's empty 4f level may really lie below the conduction band, and narrow the gap.", "The gap in r²SCAN+rVV10 is typically 20 to 30% too narrow, by our tests.", "With spin–orbit coupling a gap in r²SCAN+rVV10 is usually too narrow, so it needn't be nearer the real one than the gap without.", "Its values with spin–orbit coupling are our DFT code's without it, plus the changes that VASP finds in r²SCAN, since our DFT code can't add it with our PAW files that hold 4f electrons in the core."], "values": {"formation_energy_eV_per_atom": -1.663, "energy_above_hull_meV_per_atom": 1, "band_gap_eV": 1.57, "gap_is_direct": true, "least_direct_gap_eV": 1.57, "density_g_per_cm3": 5.11, "volume_Å3_per_atom": 37.37, "magnetic_order_without_4f_moments": "none", "formation_energy_with_spin_orbit_eV_per_atom": -1.65, "band_gap_with_spin_orbit_eV": 1.27, "least_direct_gap_with_spin_orbit_eV": 1.27, "dimensions_of_bonding": 3, "is_polar": false, "nearest_neighbours_Å": {"Y–Te": 3.11, "Sm–Te": 3.14, "Rb–Te": 3.6}, "neighbours": {"Rb1": "6 Te at 3.63 Å [RbTe₆ octahedron, angles 77 to 103°]", "Rb2": "6 Te at 3.60 Å [RbTe₆ octahedron, angles 77 to 103°]", "Sm": "6 Te (4 at 3.14 and 2 at 3.15 Å) [SmTe₆ octahedron, angles 87 to 93°]", "Y": "6 Te at 3.11 Å [YTe₆ octahedron, angles 87 to 93°]", "Te1": "1 Y at 3.11 Å, 2 Sm at 3.14 Å and 3 Rb (2 at 3.60 and 1 at 3.63 Å)", "Te2": "2 Y at 3.11 Å, 1 Sm at 3.15 Å and 3 Rb (1 at 3.60 and 2 at 3.63 Å)"}, "lowest_mixture_of_other_formulas": [{"formula": "RbSmTe2", "space_group": "R-3m", "share_of_atoms": 0.5, "formation_energy_eV_per_atom": -1.669, "structure_is_from": "the Materials Project"}, {"formula": "RbYTe2", "space_group": "R-3m", "share_of_atoms": 0.5, "formation_energy_eV_per_atom": -1.66, "structure_is_by_analogy": true}], "energy_above_that_mixture_meV_per_atom": 1}, "structure": {"cell": {"a": 7.833, "b": 4.522, "c": 8.835, "beta": 107.19}, "sites": [["Rb", "1a", 0, 0, 0], ["Rb", "1e", 0.5, 0.5, 0], ["Sm", "1f", 0, 0.5, 0.5], ["Y", "1g", 0.5, 0, 0.5], ["Te", "2m", 0.2386, 0, 0.7048], ["Te", "2n", 0.2693, 0.5, 0.2971]], "relaxed_in": "r²SCAN+rVV10", "before_relaxation": {"source": "a calculated one from the Alexandria database", "space_group": "P2/m", "cell": {"a": 7.907, "b": 4.566, "c": 8.954, "beta": 107.11}, "sites": [["Rb", "1a", 0, 0, 0], ["Rb", "1e", 0.5, 0.5, 0], ["Sm", "1f", 0, 0.5, 0.5], ["Y", "1g", 0.5, 0, 0.5], ["Te", "2m", 0.2379, 0, 0.7023], ["Te", "2n", 0.2705, 0.5, 0.2996]]}}, "notes_on_the_results": {"notes": ["Through its 6 Te, Sm shares edges with 2 Sm and 4 Y. Through its 6 Te, Y shares edges with 4 Sm and 2 Y. That count leaves out Rb.", "No moments survive from a start with parallel spins.", "The band gap is direct, at Γ. The conduction bands are as low at the zone-boundary point k = (0.5, 0.5, −0.5), to within 0.01 eV. Here k is in the reciprocal axes of the conventional cell.", "In VASP's r²SCAN, the gap with spin–orbit coupling is 1.30 eV, against 1.60 eV without it. Its band edges weren't searched for again with spin–orbit coupling, so its gap with that may be too wide."], "on_the_method": {"known_error": "On compounds with a large volume per atom in our tests, it missed measured formation enthalpies by 0.06 eV per atom and volumes by 1.7% on average. Its competing phases and elements may have used any of our builds. Put on one zero, their energies agreed within 0.13 meV per atom in nine of ten, but about one magnetic run in fifty ended in another state."}}, "run_times": {"relaxation_and_ground_state": ["The learned potential PET-OMat, first guess at the structure, which DFT may not use (8 atoms): 14 s on 4 vCPUs (AMD EPYC).", "Our DFT code, r²SCAN+rVV10 single point (8 atoms, 32 k-points, spin-polarised): 25 s on 4 vCPUs (Intel Xeon).", "Our DFT code, r²SCAN+rVV10 relaxation (8 atoms, 32 k-points, 6 steps): 34 s on 4 vCPUs (Intel Xeon).", "Our DFT code, r²SCAN+rVV10 relaxation (8 atoms, 140 k-points, 3 steps): 13 s on 16 vCPUs (Intel Xeon).", "Our DFT code, r²SCAN+rVV10 single point with band energies (8 atoms, 32 k-points, bands at 88 k-points): 8 s on 16 vCPUs (Intel Xeon).", "Our DFT code, r²SCAN+rVV10 single point with band energies (8 atoms, 32 k-points, bands at 19 k-points): 21 s on 4 vCPUs (Intel Xeon)."]}}